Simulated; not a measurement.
{"formula": "AuAsTeO6", "space_group": "P-31c", "property": "Seebeck coefficient against doping and temperature", "of": {"carriers": "holes"}, "method": {"name": "Boltzmann equation at a constant relaxation time, on HSE06's bands with spin–orbit coupling, as our own script fitted them to its levels and r²SCAN's", "program": "The DFT code and BoltzTraP2 26.3.1", "known_error": "In our tests on five undoped semimetals at 300 K, it had the wrong sign in two, and missed the measured coefficients by 8 to 79 μV/K, while it gave another, Fe₂VAl, a false gap of about 1 eV. In later tests with the DFT code on ScAs and WSi₂, whose bands overlap by over 1 eV, it had the right signs, and missed their small coefficients by up to 7 μV/K. Our only test on a doped crystal whose bands overlap by over 0.1 eV in r²SCAN was Cu₃SbSe₄, which is really a semiconductor, and there it missed measured coefficients by up to 370 μV/K."}, "notes": ["BoltzTraP2 interpolated the bands from 196 k-points that symmetry leaves distinct, and misses further points near the edges by about 6 meV.", "The undoped values hang on the gap, and the coefficient above all on the assumption that electrons and holes have the same relaxation time. At 300 K they hold only for a perfect crystal, since a real one's defects can outnumber so few carriers. At 300 K the coefficient can be tens of μV/K off, since the sums count no state over 18 kT from the Fermi level.", "Each mass is that of one parabolic band with as many holes and the same conductivity or Seebeck coefficient. Those are of the holes alone, and count the undoped crystal's own among them.", "The values without an axis are for grains of all orientations side by side.", "While one sign of carrier conducts, the coefficient depends on how the relaxation time changes with energy, and not on its length. The second set of values has scattering in proportion to the density of states, which in doped crystals missed measurements by more, nearly always falling short, and sometimes had the wrong sign.", "Doping only moves the Fermi level in the static crystal's bands, which is crude at 10²¹ per cm³. Phonon drag and polarons are left out, and whether the crystal can be so doped or so heated isn't calculated."], "caution": "Some of these results are doubtful; see the notes after them.", "structure": {"cell": {"a": 5.04, "c": 10.705}, "sites": [["Au", "2b", 0, 0, 0], ["As", "2c", "1/3", "2/3", 0.25], ["Te", "2d", "2/3", "1/3", 0.25], ["O", "12i", 0.0136, 0.3844, 0.1513]], "relaxed_in": "r²SCAN", "starting_structure": "a guess, made by putting other elements into a known structure and scaling its cell"}, "values": {"seebeck_coefficient_microvolt_per_K": null}, "ground_state": {"method": "r²SCAN", "program": "dft", "energy_above_hull_meV_per_atom": 132, "magnetic_order": "none"}, "notes_on_the_results": {"notes": ["The fit to HSE06's levels misses by more than our check allows. So the figures are only a guide, and aren't counted as this crystal's values.", "The bands are r²SCAN's, corrected by a fit to HSE06's own levels at 62 k-points. Near the edges the fit misses a point that is left out of it by about 34 meV, on average.", "The bands have a gap of 0.48 eV, against an overlap of 0.10 eV in r²SCAN with spin–orbit coupling.", "Within 0.3 eV of their top, the valence bands have maxima at Γ (one valley), at a point near k = (0.13, −0.06, 0.19) (6 valleys, 0.02 eV lower), at a point near k = (0.33, 0.33, 0.31) (2 valleys, 0.09 eV lower), at a point near k = (0.05, 0.05, 0.11) (one valley, 0.10 eV lower) and further off at other points. Here k is in the reciprocal axes of the conventional cell. Near the valence band's top the fit misses one of HSE06's own levels by 200 meV, so a valley there may be only the fit's, and the holes' masses and coefficients may be well off. Valleys with a barrier of under 15 meV between them count as one.", "If the real crystal has a gap, even HSE06 may leave it too narrow or closed, since the structure was relaxed without one, which can move the bonds that set it.", "The undoped crystal's own electrons and holes change the coefficient by 10 μV/K or more up to 10¹⁹ per cm³ at 600 K and up to 10²⁰ at 900 K, and the second set's often at heavier doping and lower temperature too. Those values, of which some even have their sign reversed, hang on the gap, and on giving electrons and holes the same relaxation time.", "The highest power factor is sought among the dopings of 10¹⁷ to 10²¹ per cm³ that give the coefficient the carriers' own sign, and leave the Fermi level within 0.5 eV of the gap. At 600 and 900 K it is still rising at one of those limits.", "The remaining notes are on the crystal's structure and ground state.", "The ground state's bands, in r²SCAN, touch or overlap only slightly, and that functional can close a real gap.", "Spin–orbit coupling takes the ground state's density of states at the Fermi level from 0.08 to 0.11 per eV per atom."]}, "run_times": {"this_property": ["r²SCAN+SOC single point with band energies, 11 runs (18 atoms, 256 k-points): from 10 s (bands at 5 k-points) to 72 s (bands at 81 k-points) on 16 vCPUs, summing to 7.5 min.", "Gaussian-process model of a hybrid's correction to the bands, 5 runs: 1 to 3 s each on 4 vCPUs (AMD EPYC), summing to 8 s.", "HSE06+SOC single point with band energies, 9 runs (18 atoms, 32 k-points, bands at 6 k-points, light settings): 81 s to 2.8 min each on 32 vCPUs, summing to 19 min.", "BoltzTraP2, band interpolation and Boltzmann transport (18 atoms, 8 bands, 196 irreducible k-points): 13 s on 4 vCPUs (AMD EPYC).", "BoltzTraP2, band interpolation and search for valleys (18 atoms, 8 bands, 196 irreducible k-points): 10 s on 4 vCPUs (AMD EPYC).", "Together these used 12 vCPU-hours."]}}